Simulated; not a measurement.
{"formula": "Cs2NiRh2Se4", "space_group": "Fmmm", "property": "effective masses", "method": {"name": "r²SCAN+rVV10 without spin–orbit coupling or phonons, as the bare bands' conductivity masses, averaged over each edge's carriers at 300 K", "program": "The DFT code and BoltzTraP2 26.3.1"}, "notes": ["A carrier's mass is the harmonic mean over directions.", "The distance to the next band is the least at one k-point, among the states within 0.1 eV of the edge.", "The moments are held in their order, which a real crystal may have lost at 300 K. Another order, even of nearly the same energy, can halve or double a heavy mass.", "The remaining notes are on the crystal's structure and ground state.", "Without a U, the gap in r²SCAN+rVV10 of a compound with moments on an open d shell can be several times too narrow.", "r²SCAN+rVV10 can choose the wrong magnetic order, or give one to a crystal that really has none."], "caution": "Some of these results are doubtful; see the notes after them.", "structure": {"cell": {"a": 6.275, "b": 10.574, "c": 14.701}, "sites": [["Cs", "8i", 0, 0, 0.3424], ["Ni", "4a", 0, 0, 0], ["Rh", "8e", 0.25, 0.25, 0], ["Se", "16m", 0, 0.1595, 0.1096]], "relaxed_in": "r²SCAN+rVV10", "starting_structure": "a calculated one from the Open Quantum Materials Database"}, "values": {"electron_mass_mₑ": 4.4, "electron_masses_by_direction_mₑ": {"along a": 2.2, "along b": 4.7, "along c": 43}, "electron_density_of_states_mass_mₑ": 9.5, "effective_density_of_conduction_states_at_300_K_per_cm3": 7.3e+20, "distance_to_the_next_conduction_band_of_its_spin_eV": 0.0, "hole_mass_mₑ": 7.8, "hole_masses_by_direction_mₑ": {"along a": 4.2, "along b": 10, "along c": 22}, "hole_density_of_states_mass_mₑ": 12, "effective_density_of_valence_states_at_300_K_per_cm3": 1e+21, "distance_to_the_next_valence_band_of_its_spin_eV": 0.0}, "ground_state": {"method": "r²SCAN+rVV10", "program": "dft", "energy_above_hull_meV_per_atom": 17, "magnetic_order": "antiferromagnetic"}, "notes_on_the_results": {"notes": ["The gap of these bands, 0.37 eV, is well under HSE06's, 1.50, but HSE06 can overstate the gaps of such compounds, so either may be the nearer.", "The real crystal may be a metal, without these band edges.", "The magnetic cell is twice as large as the crystal's primitive cell. That folds the bands, so the next band can be the same one, brought from another wavevector.", "The remaining notes are on the crystal's structure and ground state.", "The ground state leaves out spin–orbit coupling, which is strong on Rh, and can change or remove the moments, and with them the order and any gap."], "on_the_method": {"known_error": "We have no test on magnets or on bands as narrow as its electrons' and holes', whose masses depend strongly on the functional, and whose real carriers often hop as small polarons."}}, "run_times": {"this_property": ["r²SCAN+rVV10 single point with band energies, 7 runs (18 atoms, 96 k-points, spin-polarised): from 24 s (bands at 1 k-point) to 4.1 min (bands at 320 k-points) on 16 vCPUs (Intel Xeon), summing to 13 min.", "BoltzTraP2, band interpolation and Boltzmann transport (18 atoms, 12 bands, 448 irreducible k-points): 8 s on 4 vCPUs (AMD EPYC).", "Together these used 3.5 vCPU-hours."]}}